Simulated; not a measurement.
{"material": "amorphous Ta₀.₈Y₀.₂O₂.₃ on GaN", "family": "amorphous insulators on GaN and silicon carbide", "design": {"channel": "GaN", "host": "Ta", "guest": "Y", "share": 0.2, "nitrogen": 0}, "what": "one periodic stack of amorphous Ta₀.₈Y₀.₂O₂.₃ and GaN(0001), with two interfaces", "formula": "Ga120Ta24Y6H18N120O78", "method": "Quenched from the melt with the learned potential PET-MAD, and partly relaxed in r²SCAN with the channel's inner planes held. The barriers use this stack's line-up, HSE06 edges for the channel, and dielectric-dependent PBE0 edges for the vibrating glass. The channel is two mirrored halves, whose backs are capped with hydrogen and face each other across a gap.", "check_against_measurements": {"summary": "Barriers for holes were compared with 18 photoemission values from three groups, mostly of simple oxides on GaN. A change of insulator within one group's values was 0.63 eV off, against 1.03 eV for predicting no change, but among the metal oxides alone it was hardly better than predicting no change. Barriers for electrons failed the same check (1.6 eV off, no better than no change), and oxynitrides, the interface's own dipole and the other properties are unchecked.", "properties": {"barrier for holes": {"bar": "missed, with an error in a change of 0.63 eV, where 0.5 was allowed and predicting no change gives 1.03", "least_change_taken_as_resolved": "0.65 eV"}}, "failed": {"barrier for electrons": "an error in a change of 1.63 eV, against a bar of 0.50 and 1.60 for predicting no change"}}, "known_limit": "Against 12 measured cases on GaN and SiC, ten of this method's conduction edges were within about 0.8 eV, as often high as low. MgO's was about 3 eV too low, and that of an oxide of Al and Ti 1.5 eV too high. So a change in the barrier for electrons between insulators was no better than predicting none.", "caveats": ["By our own rule, a cell is partly crystallised if its cations' strongest Bragg peak is over half a perfect crystal's. Glassy ones have 0.15 to 0.4 of it, and some lie between.", "The hybrid's gaps of these glasses can miss those of real films by about 2 eV either way. Silica's is 9.9 eV against a measured 8.9 (Afanas'ev and Stesmans, 2000), and MgO's barriers on GaN are 2.3 eV for holes and 0.1 for electrons, against a measured 1.2 and 2.8 (Supardan and colleagues, 2019)."], "against_photoemission": "This very pair wasn't compared. In the check's Ta₂O₅ on GaN, the insulator's conduction edge over the channel's valence edge is 0.78 eV above one group's measured value, and the barrier for holes is 0.44 eV above one group's measured value. This design may miss by another amount.", "quench_ps": 13.8, "partly_crystallised": false, "strongest_bragg_peak_of_the_cations": 0.213, "barriers_ev": {"electrons": 1.552, "holes": 0.863}, "r2scan_gap_at_one_k_point_ev": 2.322, "largest_force_left_ev_angstrom": 0.036, "structure_from_learned_potential": {"lattice_angstrom": [[9.567, 5.524, 0.0], [-9.567, 5.524, 0.0], [0.0, 0.0, 44.614]], "sites_fractional": [["Ga", 0.9956, 0.4989, 0.6266], ["Ga", 0.1647, 0.8321, 0.6257], ["Ga", 0.995, 0.001, 0.6241], ["Ga", 0.1579, 0.3312, 0.6304], ["Ga", 0.3263, 0.6648, 0.6278], ["Ga", 0.3283, 0.1636, 0.6293], ["Ga", 0.4908, 0.4928, 0.6316], ["Ga", 0.6562, 0.8361, 0.6317], ["Ga", 0.4925, 0.0024, 0.6281], ["Ga", 0.6639, 0.3375, 0.6308], ["Ga", 0.8288, 0.6644, 0.6271], ["Ga", 0.8276, 0.1695, 0.6282], ["N", 0.1632, 0.6655, 0.6126], ["N", 0.3271, 0.0004, 0.6129], ["N", 0.162, 0.1669, 0.6147], ["N", 0.327, 0.4965, 0.6158], ["N", 0.4938, 0.8339, 0.6141], ["N", 0.4939, 0.33, 0.6148], ["N", 0.6588, 0.6673, 0.6173], ["N", 0.8263, 0.9982, 0.6156], ["N", 0.6606, 0.1685, 0.6151], ["N", 0.829, 0.4988, 0.613], ["N", 0.9956, 0.8348, 0.6138], ["N", 0.9966, 0.333, 0.6136], ["Ga", 0.1667, 0.6662, 0.5697], ["Ga", 0.3333, 0.0008, 0.57], ["Ga", 0.1676, 0.1679, 0.5705], ["Ga", 0.3328, 0.4991, 0.5715], ["Ga", 0.4993, 0.8335, 0.5708], ["Ga", 0.4998, 0.3331, 0.5714], ["Ga", 0.6644, 0.6666, 0.572], ["Ga", 0.831, 0.9994, 0.5706], ["Ga", 0.6655, 0.1676, 0.5712], ["Ga", 0.8323, 0.4988, 0.5702], ["Ga", 0.9995, 0.8328, 0.5697], ["Ga", 0.0004, 0.3336, 0.5704], ["N", 0.0, 0.5, 0.5563], ["N", 0.1667, 0.8333, 0.5563], ["N", 0.0, 0.0, 0.5563], ["N", 0.1667, 0.3333, 0.5563], ["N", 0.3333, 0.6667, 0.5563], ["N", 0.3333, 0.1667, 0.5563], ["N", 0.5, 0.5, 0.5563], ["N", 0.6667, 0.8333, 0.5563], ["N", 0.5, 0.0, 0.5563], ["N", 0.6667, 0.3333, 0.5563], ["N", 0.8333, 0.6667, 0.5563], ["N", 0.8333, 0.1667, 0.5563], ["Ga", 0.0, 0.5, 0.5125], ["Ga", 0.1667, 0.8333, 0.5125], ["Ga", 0.0, 0.0, 0.5125], ["Ga", 0.1667, 0.3333, 0.5125], ["Ga", 0.3333, 0.6667, 0.5125], ["Ga", 0.3333, 0.1667, 0.5125], ["Ga", 0.5, 0.5, 0.5125], ["Ga", 0.6667, 0.8333, 0.5125], ["Ga", 0.5, 0.0, 0.5125], ["Ga", 0.6667, 0.3333, 0.5125], ["Ga", 0.8333, 0.6667, 0.5125], ["Ga", 0.8333, 0.1667, 0.5125], ["N", 0.1667, 0.6667, 0.4981], ["N", 0.3333, 1.0, 0.4981], ["N", 0.1667, 0.1667, 0.4981], ["N", 0.3333, 0.5, 0.4981], ["N", 0.5, 0.8333, 0.4981], ["N", 0.5, 0.3333, 0.4981], ["N", 0.6667, 0.6667, 0.4981], ["N", 0.8333, 1.0, 0.4981], ["N", 0.6667, 0.1667, 0.4981], ["N", 0.8333, 0.5, 0.4981], ["N", 0.0, 0.8333, 0.4981], ["N", 1.0, 0.3333, 0.4981], ["Ga", 0.1667, 0.6667, 0.4543], ["Ga", 0.3333, 1.0, 0.4543], ["Ga", 0.1667, 0.1667, 0.4543], ["Ga", 0.3333, 0.5, 0.4543], ["Ga", 0.5, 0.8333, 0.4543], ["Ga", 0.5, 0.3333, 0.4543], ["Ga", 0.6667, 0.6667, 0.4543], ["Ga", 0.8333, 1.0, 0.4543], ["Ga", 0.6667, 0.1667, 0.4543], ["Ga", 0.8333, 0.5, 0.4543], ["Ga", 0.0, 0.8333, 0.4543], ["Ga", 1.0, 0.3333, 0.4543], ["N", 0.0, 0.5, 0.4399], ["N", 0.1667, 0.8333, 0.4399], ["N", 0.0, 0.0, 0.4399], ["N", 0.1667, 0.3333, 0.4399], ["N", 0.3333, 0.6667, 0.4399], ["N", 0.3333, 0.1667, 0.4399], ["N", 0.5, 0.5, 0.4399], ["N", 0.6667, 0.8333, 0.4399], ["N", 0.5, 0.0, 0.4399], ["N", 0.6667, 0.3333, 0.4399], ["N", 0.8333, 0.6667, 0.4399], ["N", 0.8333, 0.1667, 0.4399], ["Ga", 0.0, 0.5, 0.396], ["Ga", 0.1667, 0.8333, 0.396], ["Ga", 0.0, 0.0, 0.396], ["Ga", 0.1667, 0.3333, 0.396], ["Ga", 0.3333, 0.6667, 0.396], ["Ga", 0.3333, 0.1667, 0.396], ["Ga", 0.5, 0.5, 0.396], ["Ga", 0.6667, 0.8333, 0.396], ["Ga", 0.5, 0.0, 0.396], ["Ga", 0.6667, 0.3333, 0.396], ["Ga", 0.8333, 0.6667, 0.396], ["Ga", 0.8333, 0.1667, 0.396], ["N", 0.1667, 0.6667, 0.3817], ["N", 0.3333, 1.0, 0.3817], ["N", 0.1667, 0.1667, 0.3817], ["N", 0.3333, 0.5, 0.3817], ["N", 0.5, 0.8333, 0.3817], ["N", 0.5, 0.3333, 0.3817], ["N", 0.6667, 0.6667, 0.3817], ["N", 0.8333, 1.0, 0.3817], ["N", 0.6667, 0.1667, 0.3817], ["N", 0.8333, 0.5, 0.3817], ["N", 0.0, 0.8333, 0.3817], ["N", 1.0, 0.3333, 0.3817], ["H", 0.3333, 1.0, 0.3588], ["H", 0.1667, 0.1667, 0.3588], ["H", 0.3333, 0.5, 0.3588], ["H", 0.5, 0.8333, 0.3588], ["H", 0.6667, 0.6667, 0.3588], ["H", 0.6667, 0.1667, 0.3588], ["H", 0.8333, 0.5, 0.3588], ["H", 0.0, 0.8333, 0.3588], ["H", 1.0, 0.3333, 0.3588], ["Ga", 0.0052, 0.5011, 0.0009], ["Ga", 0.1732, 0.8374, 0.0009], ["Ga", 0.0016, 0.0016, 0.9995], ["Ga", 0.1762, 0.3413, 0.9987], ["Ga", 0.3421, 0.673, 0.9989], ["Ga", 0.3333, 0.1688, 0.0029], ["Ga", 0.5069, 0.5027, 0.002], ["Ga", 0.6683, 0.835, 0.0024], ["Ga", 0.5024, 0.9983, 0.0023], ["Ga", 0.6597, 0.3255, 0.9973], ["Ga", 0.8359, 0.6657, 0.0009], ["Ga", 0.8379, 0.171, 0.997], ["N", 0.1736, 0.6702, 0.0141], ["N", 0.3366, 0.0023, 0.0153], ["N", 0.165, 0.1702, 0.0146], ["N", 0.3405, 0.5063, 0.0149], ["N", 0.5023, 0.8329, 0.0165], ["N", 0.5024, 0.3339, 0.0148], ["N", 0.6736, 0.6691, 0.0152], ["N", 0.8372, 0.0052, 0.0136], ["N", 0.6708, 0.1681, 0.0134], ["N", 0.8304, 0.494, 0.0126], ["N", 0.0028, 0.8338, 0.0143], ["N", 0.0056, 0.3351, 0.0132], ["Ga", 0.1685, 0.6674, 0.058], ["Ga", 0.3337, 0.9999, 0.0588], ["Ga", 0.1657, 0.1675, 0.0582], ["Ga", 0.3339, 0.501, 0.0582], ["Ga", 0.4995, 0.8324, 0.0592], ["Ga", 0.5011, 0.3336, 0.0585], ["Ga", 0.6677, 0.6671, 0.0588], ["Ga", 0.8344, 0.0017, 0.0577], ["Ga", 0.6681, 0.1675, 0.0575], ["Ga", 0.8322, 0.4984, 0.0575], ["Ga", 0.0005, 0.8337, 0.0582], ["Ga", 0.0009, 0.3328, 0.0574], ["N", 0.0, 0.5, 0.0726], ["N", 0.1667, 0.8333, 0.0726], ["N", 0.0, 0.0, 0.0726], ["N", 0.1667, 0.3333, 0.0726], ["N", 0.3333, 0.6667, 0.0726], ["N", 0.3333, 0.1667, 0.0726], ["N", 0.5, 0.5, 0.0726], ["N", 0.6667, 0.8333, 0.0726], ["N", 0.5, 0.0, 0.0726], ["N", 0.6667, 0.3333, 0.0726], ["N", 0.8333, 0.6667, 0.0726], ["N", 0.8333, 0.1667, 0.0726], ["Ga", 0.0, 0.5, 0.1164], ["Ga", 0.1667, 0.8333, 0.1164], ["Ga", 0.0, 0.0, 0.1164], ["Ga", 0.1667, 0.3333, 0.1164], ["Ga", 0.3333, 0.6667, 0.1164], ["Ga", 0.3333, 0.1667, 0.1164], ["Ga", 0.5, 0.5, 0.1164], ["Ga", 0.6667, 0.8333, 0.1164], ["Ga", 0.5, 0.0, 0.1164], ["Ga", 0.6667, 0.3333, 0.1164], ["Ga", 0.8333, 0.6667, 0.1164], ["Ga", 0.8333, 0.1667, 0.1164], ["N", 0.1667, 0.6667, 0.1308], ["N", 0.3333, 1.0, 0.1308], ["N", 0.1667, 0.1667, 0.1308], ["N", 0.3333, 0.5, 0.1308], ["N", 0.5, 0.8333, 0.1308], ["N", 0.5, 0.3333, 0.1308], ["N", 0.6667, 0.6667, 0.1308], ["N", 0.8333, 1.0, 0.1308], ["N", 0.6667, 0.1667, 0.1308], ["N", 0.8333, 0.5, 0.1308], ["N", 0.0, 0.8333, 0.1308], ["N", 1.0, 0.3333, 0.1308], ["Ga", 0.1667, 0.6667, 0.1746], ["Ga", 0.3333, 1.0, 0.1746], ["Ga", 0.1667, 0.1667, 0.1746], ["Ga", 0.3333, 0.5, 0.1746], ["Ga", 0.5, 0.8333, 0.1746], ["Ga", 0.5, 0.3333, 0.1746], ["Ga", 0.6667, 0.6667, 0.1746], ["Ga", 0.8333, 1.0, 0.1746], ["Ga", 0.6667, 0.1667, 0.1746], ["Ga", 0.8333, 0.5, 0.1746], ["Ga", 0.0, 0.8333, 0.1746], ["Ga", 1.0, 0.3333, 0.1746], ["N", 0.0, 0.5, 0.189], ["N", 0.1667, 0.8333, 0.189], ["N", 0.0, 0.0, 0.189], ["N", 0.1667, 0.3333, 0.189], ["N", 0.3333, 0.6667, 0.189], ["N", 0.3333, 0.1667, 0.189], ["N", 0.5, 0.5, 0.189], ["N", 0.6667, 0.8333, 0.189], ["N", 0.5, 0.0, 0.189], ["N", 0.6667, 0.3333, 0.189], ["N", 0.8333, 0.6667, 0.189], ["N", 0.8333, 0.1667, 0.189], ["Ga", 0.0, 0.5, 0.2329], ["Ga", 0.1667, 0.8333, 0.2329], ["Ga", 0.0, 0.0, 0.2329], ["Ga", 0.1667, 0.3333, 0.2329], ["Ga", 0.3333, 0.6667, 0.2329], ["Ga", 0.3333, 0.1667, 0.2329], ["Ga", 0.5, 0.5, 0.2329], ["Ga", 0.6667, 0.8333, 0.2329], ["Ga", 0.5, 0.0, 0.2329], ["Ga", 0.6667, 0.3333, 0.2329], ["Ga", 0.8333, 0.6667, 0.2329], ["Ga", 0.8333, 0.1667, 0.2329], ["N", 0.1667, 0.6667, 0.2472], ["N", 0.3333, 1.0, 0.2472], ["N", 0.1667, 0.1667, 0.2472], ["N", 0.3333, 0.5, 0.2472], ["N", 0.5, 0.8333, 0.2472], ["N", 0.5, 0.3333, 0.2472], ["N", 0.6667, 0.6667, 0.2472], ["N", 0.8333, 1.0, 0.2472], ["N", 0.6667, 0.1667, 0.2472], ["N", 0.8333, 0.5, 0.2472], ["N", 0.0, 0.8333, 0.2472], ["N", 1.0, 0.3333, 0.2472], ["H", 0.3333, 1.0, 0.2701], ["H", 0.1667, 0.1667, 0.2701], ["H", 0.3333, 0.5, 0.2701], ["H", 0.5, 0.8333, 0.2701], ["H", 0.6667, 0.6667, 0.2701], ["H", 0.6667, 0.1667, 0.2701], ["H", 0.8333, 0.5, 0.2701], ["H", 0.0, 0.8333, 0.2701], ["H", 1.0, 0.3333, 0.2701], ["O", 0.1674, 0.1448, 0.9074], ["O", 0.547, 0.7051, 0.9118], ["Ta", 0.4537, 0.8376, 0.6905], ["O", 0.4029, 0.8309, 0.9013], ["Y", 0.7555, 0.8744, 0.7159], ["O", 0.2481, 0.4804, 0.8564], ["O", 0.3563, 0.445, 0.901], ["O", 0.0863, 0.6247, 0.7267], ["O", 0.7744, 0.3223, 0.9056], ["O", 0.3086, 0.2561, 0.8536], ["O", 0.0038, 0.9835, 0.9579], ["Ta", 0.7589, 0.0607, 0.7771], ["O", 0.9686, 0.5818, 0.9018], ["O", 0.8256, 0.0965, 0.737], ["Y", 0.4943, 0.6444, 0.8602], ["O", 0.8742, 0.85, 0.7533], ["O", 0.1292, 0.3211, 0.7283], ["O", 0.9409, 0.031, 0.6912], ["O", 0.139, 0.8626, 0.7733], ["Ta", 0.2638, 0.8505, 0.8015], ["O", 0.5245, 0.5095, 0.9602], ["O", 0.2732, 0.5742, 0.7531], ["Ta", 0.4465, 0.7059, 0.7687], ["O", 0.175, 0.8834, 0.8671], ["O", 0.6414, 0.873, 0.7759], ["O", 0.5262, 0.4018, 0.7267], ["Ta", 0.6528, 0.5051, 0.6974], ["O", 0.6947, 0.4092, 0.7929], ["O", 0.3519, 0.8971, 0.7172], ["Ta", 0.1728, 0.0255, 0.9355], ["O", 0.6651, 0.677, 0.6959], ["Ta", 0.8442, 0.0047, 0.8491], ["Y", 0.5394, 0.2023, 0.8202], ["Ta", 0.2619, 0.9853, 0.6996], ["O", 0.277, 0.113, 0.7271], ["O", 0.3586, 0.0626, 0.9136], ["Ta", 0.1772, 0.4903, 0.819], ["O", 0.8965, 0.9237, 0.8825], ["Y", 0.7945, 0.808, 0.926], ["O", 0.8849, 0.0728, 0.8063], ["Ta", 0.0089, 0.6739, 0.9391], ["O", 0.2961, 0.1477, 0.963], ["Ta", 0.5642, 0.4753, 0.7918], ["O", 0.1647, 0.8405, 0.958], ["O", 0.5081, 0.1245, 0.8666], ["Ta", 0.966, 0.755, 0.7522], ["O", 0.6105, 0.0783, 0.9159], ["O", 0.8591, 0.6611, 0.6671], ["O", 0.4494, 0.991, 0.6685], ["O", 0.018, 0.5289, 0.667], ["Ta", 0.8935, 0.499, 0.8123], ["Ta", 0.3666, 0.9418, 0.875], ["O", 0.5153, 0.7891, 0.7261], ["O", 0.6561, 0.1358, 0.792], ["Ta", 0.7846, 0.4818, 0.8812], ["O", 0.2316, 0.3937, 0.9591], ["O", 0.9902, 0.4209, 0.8341], ["O", 0.6302, 0.8856, 0.671], ["O", 0.0729, 0.8496, 0.7139], ["O", 0.3761, 0.6831, 0.9563], ["O", 0.7515, 0.9798, 0.9192], ["Ta", 0.9675, 0.211, 0.6976], ["O", 0.5451, 0.6019, 0.7663], ["O", 0.0257, 0.2795, 0.903], ["O", 0.0298, 0.8414, 0.913], ["O", 0.3333, 0.6796, 0.6696], ["O", 0.8979, 0.6413, 0.7864], ["Ta", 0.9774, 0.8119, 0.8664], ["O", 0.0257, 0.5411, 0.9605], ["O", 0.9896, 0.9172, 0.8328], ["O", 0.471, 0.45, 0.6716], ["O", 0.4904, 0.955, 0.9628], ["Ta", 0.392, 0.5286, 0.9391], ["O", 0.1687, 0.3438, 0.7988], ["O", 0.8512, 0.6653, 0.9575], ["O", 0.7429, 0.3824, 0.8444], ["Ta", 0.1923, 0.2878, 0.8789], ["O", 0.6568, 0.825, 0.9619], ["Ta", 0.8382, 0.1851, 0.9138], ["O", 0.7838, 0.6578, 0.8872], ["O", 0.2911, 0.1313, 0.6698], ["O", 0.3146, 0.0369, 0.8132], ["O", 0.4127, 0.3006, 0.7951], ["O", 0.5752, 0.5447, 0.8292], ["Y", 0.3116, 0.3066, 0.7046], ["O", 0.9193, 0.6317, 0.846], ["O", 0.1323, 0.6518, 0.809], ["O", 0.9651, 0.4273, 0.7778], ["Ta", 0.0689, 0.4561, 0.7426], ["O", 0.8448, 0.2, 0.6678], ["O", 0.3728, 0.8568, 0.8393], ["Y", 0.1831, 0.1518, 0.8145], ["O", 0.596, 0.3866, 0.8965], ["O", 0.3805, 0.6367, 0.8095], ["Ta", 0.5507, 0.88, 0.9331], ["O", 0.6722, 0.3802, 0.6703], ["O", 0.3927, 0.8525, 0.776], ["Ta", 0.5559, 0.216, 0.9177], ["O", 0.6, 0.2772, 0.9567], ["O", 0.1544, 0.8199, 0.6669], ["O", 0.9245, 0.3515, 0.7163], ["O", 0.669, 0.8453, 0.8457], ["O", 0.0523, 0.1752, 0.8506], ["O", 0.8448, 0.5996, 0.7216], ["Ta", 0.0041, 0.6605, 0.6899], ["O", 0.8506, 0.2011, 0.9562], ["O", 0.1355, 0.3008, 0.6712], ["O", 0.7983, 0.1197, 0.8694]]}, "structure_after_r2scan": {"lattice_angstrom": [[9.567, 5.524, 0.0], [-9.567, 5.524, 0.0], [0.0, 0.0, 44.614]], "sites_fractional": [["Ga", 0.9973, 0.4996, 0.627], ["Ga", 0.166, 0.8325, 0.6258], ["Ga", 0.9963, 0.001, 0.6247], ["Ga", 0.1587, 0.3301, 0.6306], ["Ga", 0.3276, 0.6648, 0.628], ["Ga", 0.3288, 0.1636, 0.6291], ["Ga", 0.4928, 0.4931, 0.6326], ["Ga", 0.6584, 0.8374, 0.6319], ["Ga", 0.4931, 0.0026, 0.6284], ["Ga", 0.6651, 0.3378, 0.6314], ["Ga", 0.8306, 0.6643, 0.6278], ["Ga", 0.8291, 0.1698, 0.6284], ["N", 0.1648, 0.6661, 0.6127], ["N", 0.3283, 0.0006, 0.6129], ["N", 0.1628, 0.1666, 0.6145], ["N", 0.3288, 0.4964, 0.6163], ["N", 0.4952, 0.8344, 0.6143], ["N", 0.4955, 0.331, 0.6152], ["N", 0.6604, 0.6676, 0.6178], ["N", 0.8279, 0.9989, 0.6155], ["N", 0.6617, 0.1691, 0.6154], ["N", 0.8301, 0.4988, 0.6134], ["N", 0.9964, 0.8345, 0.6141], ["N", 0.9982, 0.3336, 0.6138], ["Ga", 0.1669, 0.6662, 0.5698], ["Ga", 0.3335, 0.0008, 0.57], ["Ga", 0.1675, 0.1679, 0.5705], ["Ga", 0.3331, 0.4991, 0.5718], ["Ga", 0.4994, 0.8337, 0.571], ["Ga", 0.5001, 0.3334, 0.5717], ["Ga", 0.6646, 0.6665, 0.5723], ["Ga", 0.8313, 0.9995, 0.5708], ["Ga", 0.6656, 0.1678, 0.5714], ["Ga", 0.8325, 0.4988, 0.5705], ["Ga", 0.9994, 0.8329, 0.57], ["Ga", 0.0006, 0.3337, 0.5706], ["N", 0.0, 0.5, 0.5563], ["N", 0.1667, 0.8333, 0.5563], ["N", 0.0, 0.0, 0.5563], ["N", 0.1667, 0.3333, 0.5563], ["N", 0.3333, 0.6667, 0.5563], ["N", 0.3333, 0.1667, 0.5563], ["N", 0.5, 0.5, 0.5563], ["N", 0.6667, 0.8333, 0.5563], ["N", 0.5, 0.0, 0.5563], ["N", 0.6667, 0.3333, 0.5563], ["N", 0.8333, 0.6667, 0.5563], ["N", 0.8333, 0.1667, 0.5563], ["Ga", 0.0, 0.5, 0.5125], ["Ga", 0.1667, 0.8333, 0.5125], ["Ga", 0.0, 0.0, 0.5125], ["Ga", 0.1667, 0.3333, 0.5125], ["Ga", 0.3333, 0.6667, 0.5125], ["Ga", 0.3333, 0.1667, 0.5125], ["Ga", 0.5, 0.5, 0.5125], ["Ga", 0.6667, 0.8333, 0.5125], ["Ga", 0.5, 0.0, 0.5125], ["Ga", 0.6667, 0.3333, 0.5125], ["Ga", 0.8333, 0.6667, 0.5125], ["Ga", 0.8333, 0.1667, 0.5125], ["N", 0.1667, 0.6667, 0.4981], ["N", 0.3333, 1.0, 0.4981], ["N", 0.1667, 0.1667, 0.4981], ["N", 0.3333, 0.5, 0.4981], ["N", 0.5, 0.8333, 0.4981], ["N", 0.5, 0.3333, 0.4981], ["N", 0.6667, 0.6667, 0.4981], ["N", 0.8333, 1.0, 0.4981], ["N", 0.6667, 0.1667, 0.4981], ["N", 0.8333, 0.5, 0.4981], ["N", 0.0, 0.8333, 0.4981], ["N", 1.0, 0.3333, 0.4981], ["Ga", 0.1667, 0.6667, 0.4543], ["Ga", 0.3333, 1.0, 0.4543], ["Ga", 0.1667, 0.1667, 0.4543], ["Ga", 0.3333, 0.5, 0.4543], ["Ga", 0.5, 0.8333, 0.4543], ["Ga", 0.5, 0.3333, 0.4543], ["Ga", 0.6667, 0.6667, 0.4543], ["Ga", 0.8333, 1.0, 0.4543], ["Ga", 0.6667, 0.1667, 0.4543], ["Ga", 0.8333, 0.5, 0.4543], ["Ga", 0.0, 0.8333, 0.4543], ["Ga", 1.0, 0.3333, 0.4543], ["N", 0.0, 0.5, 0.4399], ["N", 0.1667, 0.8333, 0.4399], ["N", 0.0, 0.0, 0.4399], ["N", 0.1667, 0.3333, 0.4399], ["N", 0.3333, 0.6667, 0.4399], ["N", 0.3333, 0.1667, 0.4399], ["N", 0.5, 0.5, 0.4399], ["N", 0.6667, 0.8333, 0.4399], ["N", 0.5, 0.0, 0.4399], ["N", 0.6667, 0.3333, 0.4399], ["N", 0.8333, 0.6667, 0.4399], ["N", 0.8333, 0.1667, 0.4399], ["Ga", 0.0, 0.5, 0.396], ["Ga", 0.1667, 0.8333, 0.396], ["Ga", 0.0, 0.0, 0.396], ["Ga", 0.1667, 0.3333, 0.396], ["Ga", 0.3333, 0.6667, 0.396], ["Ga", 0.3333, 0.1667, 0.396], ["Ga", 0.5, 0.5, 0.396], ["Ga", 0.6667, 0.8333, 0.396], ["Ga", 0.5, 0.0, 0.396], ["Ga", 0.6667, 0.3333, 0.396], ["Ga", 0.8333, 0.6667, 0.396], ["Ga", 0.8333, 0.1667, 0.396], ["N", 0.1667, 0.6667, 0.3817], ["N", 0.3333, 1.0, 0.3817], ["N", 0.1667, 0.1667, 0.3817], ["N", 0.3333, 0.5, 0.3817], ["N", 0.5, 0.8333, 0.3817], ["N", 0.5, 0.3333, 0.3817], ["N", 0.6667, 0.6667, 0.3817], ["N", 0.8333, 1.0, 0.3817], ["N", 0.6667, 0.1667, 0.3817], ["N", 0.8333, 0.5, 0.3817], ["N", 0.0, 0.8333, 0.3817], ["N", 1.0, 0.3333, 0.3817], ["H", 0.3333, 1.0, 0.3588], ["H", 0.1667, 0.1667, 0.3588], ["H", 0.3333, 0.5, 0.3588], ["H", 0.5, 0.8333, 0.3588], ["H", 0.6667, 0.6667, 0.3588], ["H", 0.6667, 0.1667, 0.3588], ["H", 0.8333, 0.5, 0.3588], ["H", 0.0, 0.8333, 0.3588], ["H", 1.0, 0.3333, 0.3588], ["Ga", 0.0054, 0.4998, 0.0012], ["Ga", 0.1735, 0.8355, 0.0008], ["Ga", 0.0025, 0.0004, 0.9991], ["Ga", 0.1769, 0.3405, 0.9983], ["Ga", 0.3431, 0.6713, 0.9986], ["Ga", 0.3334, 0.1672, 0.0023], ["Ga", 0.5071, 0.5015, 0.0016], ["Ga", 0.6688, 0.8333, 0.0021], ["Ga", 0.5034, 0.9967, 0.0021], ["Ga", 0.66, 0.3235, 0.9969], ["Ga", 0.8367, 0.6642, 0.0009], ["Ga", 0.8389, 0.1699, 0.9967], ["N", 0.1746, 0.6691, 0.0141], ["N", 0.3374, 0.001, 0.015], ["N", 0.1658, 0.1693, 0.0143], ["N", 0.3413, 0.5051, 0.0148], ["N", 0.503, 0.8312, 0.0165], ["N", 0.5026, 0.3323, 0.0145], ["N", 0.6742, 0.6673, 0.0151], ["N", 0.838, 0.0039, 0.0134], ["N", 0.6717, 0.1668, 0.0134], ["N", 0.8306, 0.4925, 0.0128], ["N", 0.0036, 0.8327, 0.0142], ["N", 0.0062, 0.3339, 0.0132], ["Ga", 0.1688, 0.6674, 0.058], ["Ga", 0.3338, 0.9998, 0.0586], ["Ga", 0.1657, 0.1674, 0.0579], ["Ga", 0.3339, 0.501, 0.058], ["Ga", 0.4996, 0.8322, 0.059], ["Ga", 0.501, 0.3334, 0.0582], ["Ga", 0.6677, 0.6669, 0.0586], ["Ga", 0.8345, 0.0016, 0.0574], ["Ga", 0.6683, 0.1674, 0.0574], ["Ga", 0.832, 0.4981, 0.0574], ["Ga", 0.0004, 0.8337, 0.058], ["Ga", 0.0009, 0.3325, 0.0573], ["N", 0.0, 0.5, 0.0726], ["N", 0.1667, 0.8333, 0.0726], ["N", 0.0, 0.0, 0.0726], ["N", 0.1667, 0.3333, 0.0726], ["N", 0.3333, 0.6667, 0.0726], ["N", 0.3333, 0.1667, 0.0726], ["N", 0.5, 0.5, 0.0726], ["N", 0.6667, 0.8333, 0.0726], ["N", 0.5, 0.0, 0.0726], ["N", 0.6667, 0.3333, 0.0726], ["N", 0.8333, 0.6667, 0.0726], ["N", 0.8333, 0.1667, 0.0726], ["Ga", 0.0, 0.5, 0.1164], ["Ga", 0.1667, 0.8333, 0.1164], ["Ga", 0.0, 0.0, 0.1164], ["Ga", 0.1667, 0.3333, 0.1164], ["Ga", 0.3333, 0.6667, 0.1164], ["Ga", 0.3333, 0.1667, 0.1164], ["Ga", 0.5, 0.5, 0.1164], ["Ga", 0.6667, 0.8333, 0.1164], ["Ga", 0.5, 0.0, 0.1164], ["Ga", 0.6667, 0.3333, 0.1164], ["Ga", 0.8333, 0.6667, 0.1164], ["Ga", 0.8333, 0.1667, 0.1164], ["N", 0.1667, 0.6667, 0.1308], ["N", 0.3333, 1.0, 0.1308], ["N", 0.1667, 0.1667, 0.1308], ["N", 0.3333, 0.5, 0.1308], ["N", 0.5, 0.8333, 0.1308], ["N", 0.5, 0.3333, 0.1308], ["N", 0.6667, 0.6667, 0.1308], ["N", 0.8333, 1.0, 0.1308], ["N", 0.6667, 0.1667, 0.1308], ["N", 0.8333, 0.5, 0.1308], ["N", 0.0, 0.8333, 0.1308], ["N", 1.0, 0.3333, 0.1308], ["Ga", 0.1667, 0.6667, 0.1746], ["Ga", 0.3333, 1.0, 0.1746], ["Ga", 0.1667, 0.1667, 0.1746], ["Ga", 0.3333, 0.5, 0.1746], ["Ga", 0.5, 0.8333, 0.1746], ["Ga", 0.5, 0.3333, 0.1746], ["Ga", 0.6667, 0.6667, 0.1746], ["Ga", 0.8333, 1.0, 0.1746], ["Ga", 0.6667, 0.1667, 0.1746], ["Ga", 0.8333, 0.5, 0.1746], ["Ga", 0.0, 0.8333, 0.1746], ["Ga", 1.0, 0.3333, 0.1746], ["N", 0.0, 0.5, 0.189], ["N", 0.1667, 0.8333, 0.189], ["N", 0.0, 0.0, 0.189], ["N", 0.1667, 0.3333, 0.189], ["N", 0.3333, 0.6667, 0.189], ["N", 0.3333, 0.1667, 0.189], ["N", 0.5, 0.5, 0.189], ["N", 0.6667, 0.8333, 0.189], ["N", 0.5, 0.0, 0.189], ["N", 0.6667, 0.3333, 0.189], ["N", 0.8333, 0.6667, 0.189], ["N", 0.8333, 0.1667, 0.189], ["Ga", 0.0, 0.5, 0.2329], ["Ga", 0.1667, 0.8333, 0.2329], ["Ga", 0.0, 0.0, 0.2329], ["Ga", 0.1667, 0.3333, 0.2329], ["Ga", 0.3333, 0.6667, 0.2329], ["Ga", 0.3333, 0.1667, 0.2329], ["Ga", 0.5, 0.5, 0.2329], ["Ga", 0.6667, 0.8333, 0.2329], ["Ga", 0.5, 0.0, 0.2329], ["Ga", 0.6667, 0.3333, 0.2329], ["Ga", 0.8333, 0.6667, 0.2329], ["Ga", 0.8333, 0.1667, 0.2329], ["N", 0.1667, 0.6667, 0.2472], ["N", 0.3333, 1.0, 0.2472], ["N", 0.1667, 0.1667, 0.2472], ["N", 0.3333, 0.5, 0.2472], ["N", 0.5, 0.8333, 0.2472], ["N", 0.5, 0.3333, 0.2472], ["N", 0.6667, 0.6667, 0.2472], ["N", 0.8333, 1.0, 0.2472], ["N", 0.6667, 0.1667, 0.2472], ["N", 0.8333, 0.5, 0.2472], ["N", 0.0, 0.8333, 0.2472], ["N", 1.0, 0.3333, 0.2472], ["H", 0.3333, 1.0, 0.2701], ["H", 0.1667, 0.1667, 0.2701], ["H", 0.3333, 0.5, 0.2701], ["H", 0.5, 0.8333, 0.2701], ["H", 0.6667, 0.6667, 0.2701], ["H", 0.6667, 0.1667, 0.2701], ["H", 0.8333, 0.5, 0.2701], ["H", 0.0, 0.8333, 0.2701], ["H", 1.0, 0.3333, 0.2701], ["O", 0.1699, 0.1355, 0.9058], ["O", 0.5448, 0.6978, 0.9117], ["Ta", 0.4564, 0.8361, 0.6904], ["O", 0.4006, 0.8278, 0.9023], ["Y", 0.7536, 0.8735, 0.7191], ["O", 0.2498, 0.4724, 0.8556], ["O", 0.3552, 0.4321, 0.9012], ["O", 0.0932, 0.6261, 0.7268], ["O", 0.7762, 0.3133, 0.9044], ["O", 0.316, 0.2581, 0.8518], ["O", 0.0062, 0.9807, 0.9576], ["Ta", 0.7652, 0.066, 0.7775], ["O", 0.9683, 0.576, 0.9017], ["O", 0.8326, 0.1035, 0.7372], ["Y", 0.5058, 0.623, 0.8544], ["O", 0.8833, 0.8535, 0.7545], ["O", 0.1351, 0.3198, 0.7278], ["O", 0.9379, 0.0259, 0.6926], ["O", 0.1443, 0.8674, 0.7755], ["Ta", 0.2696, 0.8479, 0.8033], ["O", 0.5244, 0.5061, 0.9601], ["O", 0.2764, 0.5727, 0.7544], ["Ta", 0.452, 0.7058, 0.7695], ["O", 0.1749, 0.8703, 0.8676], ["O", 0.6484, 0.8786, 0.7729], ["O", 0.5496, 0.4151, 0.7311], ["Ta", 0.6652, 0.5116, 0.6983], ["O", 0.7012, 0.3971, 0.7904], ["O", 0.3592, 0.8995, 0.7178], ["Ta", 0.1732, 0.019, 0.935], ["O", 0.6738, 0.6807, 0.697], ["Ta", 0.8478, 0.994, 0.8483], ["Y", 0.5409, 0.2043, 0.821], ["Ta", 0.2719, 0.9879, 0.6994], ["O", 0.2937, 0.1201, 0.7266], ["O", 0.3607, 0.0556, 0.9142], ["Ta", 0.1804, 0.4854, 0.8185], ["O", 0.8968, 0.9139, 0.8821], ["Y", 0.7902, 0.7968, 0.9253], ["O", 0.8879, 0.0658, 0.8057], ["Ta", 0.01, 0.6695, 0.939], ["O", 0.2955, 0.1432, 0.9625], ["Ta", 0.5665, 0.4553, 0.7828], ["O", 0.1652, 0.8366, 0.9582], ["O", 0.5101, 0.1218, 0.8674], ["Ta", 0.9769, 0.7604, 0.7533], ["O", 0.6135, 0.0714, 0.9155], ["O", 0.861, 0.6579, 0.6679], ["O", 0.4506, 0.9924, 0.6689], ["O", 0.0236, 0.5313, 0.6672], ["Ta", 0.8938, 0.4905, 0.8116], ["Ta", 0.3688, 0.9369, 0.875], ["O", 0.5108, 0.7811, 0.7256], ["O", 0.6593, 0.1313, 0.7948], ["Ta", 0.7875, 0.474, 0.8805], ["O", 0.233, 0.3918, 0.959], ["O", 0.9927, 0.414, 0.8333], ["O", 0.6325, 0.8853, 0.6712], ["O", 0.0836, 0.8526, 0.7148], ["O", 0.3763, 0.679, 0.9564], ["O", 0.7534, 0.9721, 0.9196], ["Ta", 0.9687, 0.2079, 0.698], ["O", 0.5516, 0.6085, 0.7656], ["O", 0.0278, 0.2718, 0.9021], ["O", 0.0284, 0.8339, 0.913], ["O", 0.3338, 0.6785, 0.6696], ["O", 0.9032, 0.6345, 0.7853], ["Ta", 0.9782, 0.8026, 0.8661], ["O", 0.0249, 0.537, 0.9608], ["O", 0.9926, 0.9074, 0.8324], ["O", 0.4783, 0.454, 0.6732], ["O", 0.4963, 0.9525, 0.963], ["Ta", 0.3934, 0.5251, 0.9382], ["O", 0.1731, 0.3392, 0.7984], ["O", 0.8533, 0.6618, 0.9577], ["O", 0.7444, 0.3751, 0.8434], ["Ta", 0.1951, 0.2804, 0.878], ["O", 0.6574, 0.8172, 0.9619], ["Ta", 0.8408, 0.1767, 0.9133], ["O", 0.7819, 0.6484, 0.8859], ["O", 0.2936, 0.1331, 0.6696], ["O", 0.3179, 0.0327, 0.8164], ["O", 0.4127, 0.2849, 0.7898], ["O", 0.5755, 0.5218, 0.8215], ["Y", 0.315, 0.3066, 0.7044], ["O", 0.9204, 0.6221, 0.8454], ["O", 0.1383, 0.6489, 0.8091], ["O", 0.9703, 0.4207, 0.7772], ["Ta", 0.0757, 0.4563, 0.7423], ["O", 0.847, 0.1972, 0.6681], ["O", 0.379, 0.8499, 0.8399], ["Y", 0.1866, 0.1453, 0.8135], ["O", 0.5995, 0.3806, 0.8961], ["O", 0.3893, 0.6337, 0.8101], ["Ta", 0.5515, 0.8743, 0.9329], ["O", 0.6743, 0.3808, 0.6712], ["O", 0.3976, 0.8525, 0.7772], ["Ta", 0.5578, 0.2092, 0.9172], ["O", 0.6026, 0.2722, 0.9564], ["O", 0.1578, 0.8231, 0.667], ["O", 0.9315, 0.3534, 0.7157], ["O", 0.6756, 0.8293, 0.8434], ["O", 0.0547, 0.1625, 0.8501], ["O", 0.8538, 0.603, 0.7221], ["Ta", 0.0117, 0.6632, 0.6903], ["O", 0.854, 0.1969, 0.9558], ["O", 0.1387, 0.2964, 0.6713], ["O", 0.798, 0.1041, 0.8693]]}, "definitions": "The barrier for holes is the channel's valence edge less the insulator's, and that for electrons is the insulator's conduction edge less the channel's. By our own rule, the glass's valence edge passes over one filled level for every 20 anions, which in oxides usually puts it 0.2 to 0.7 eV under the highest, and with nitrogen can put it further. Its conduction edge passes over up to as many empty levels that are spread over fewer than ten atoms.", "run_times": ["r²SCAN and HSE06 on the channel's crystal (4 atoms): 11 s on 16 vCPUs (Intel Xeon).", "melt, quench and vibrations of the glass with PET-MAD, 6 runs (99 atoms): 1,159 to 2,492 s each on 4 vCPUs (AMD EPYC, Intel Xeon).", "r²SCAN relaxation of the glass in the DFT code, 6 runs (99 atoms): 208 to 518 s each on 16 vCPUs (AMD EPYC, Intel Xeon).", "levels of the glass in the DFT code, once with HSE06 and twice with dielectric-dependent PBE0, 6 runs (99 atoms): 199 to 825 s each on 16 vCPUs (AMD EPYC, Intel Xeon).", "melt and quench of the insulator on the channel with PET-MAD, 10 runs (276 atoms): 1,174 to 1,927 s each on 16 vCPUs (AMD EPYC).", "r²SCAN relaxation of the stack in the DFT code, 10 runs (366 atoms): 521 to 1,142 s each on 16 vCPUs (Intel Xeon)."]}